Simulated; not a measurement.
{"formula": "FeNiB", "space_group": "Pnma", "property": "magnetic ground state among collinear orders", "method": {"name": "r²SCAN", "program": "dft", "known_error": "On metals of V to Ni other than oxides and halides in our tests, it told rightly whether a magnet has a net moment or is an antiferromagnet in 82 of 96, made strong magnets' net moments 14% too large on average, and gave moments to 13 of 22 that have no magnetic order. Its competing phases and elements may have used any of our builds. Put on one zero, their energies agreed within 0.13 meV per atom in nine of ten, but about one magnetic run in fifty ended in another state."}, "notes": ["The moments are spins alone, and a site's is that within a sphere whose radius is about 0.4 of its atom's shortest bond.", "Moments that are too large can reverse the polarisation's sign, as they do in iron.", "r²SCAN puts the magnetic metals Cr, Fe and Co too low in energy beside many of their compounds, so one that has been made can seem unstable, most of all where that element is among its competing phases.", "In our tests r²SCAN made most magnetic metals' net moments too large, a few by over half. A weak moment can be several times too large, and even a large one may not be real."], "caution": "Some of these results are doubtful; see the notes after them.", "structure": {"cell": {"a": 5.522, "b": 3.096, "c": 6.334}, "sites": [["Fe", "4c", 0.0255, 0.25, 0.1646], ["Ni", "4c", 0.146, 0.25, 0.5633], ["B", "4c", 0.2667, 0.25, 0.8687]], "relaxed_in": "r²SCAN", "starting_structure": "a calculated one from the Open Quantum Materials Database"}, "values": {"magnetic_order": "ferromagnetic", "kind_of_order_is_decided_in_this_method": true, "net_moment_μB_per_formula_unit": 2.8, "magnetisation_T": 1.2, "site_moments_μB": {"Fe": 2.64, "Ni": 0.34, "B": -0.1}, "spin_polarisation_at_fermi_level_percent": -45, "list_of_orders": [{"order": "parallel spins", "energy_meV_per_magnetic_atom": 0}, {"order": "spins opposed in none of the Fe–Fe pairs at 2.61 Å, half at 2.97 Å and none at 4.53 Å", "energy_meV_per_magnetic_atom": 75}, {"order": "spins opposed in none of the Fe–Fe pairs at 2.61 Å, half at 2.97 Å and all at 4.53 Å", "energy_meV_per_magnetic_atom": 128}, {"order": "spins opposed in none of the Fe–Fe pairs at 2.61 Å, all at 2.97 Å and none at 4.53 Å", "energy_meV_per_magnetic_atom": 157}, {"order": "spins opposed in all of the Fe–Fe pairs at 2.61 Å, half at 2.97 Å and none at 4.53 Å", "energy_meV_per_magnetic_atom": 272}]}, "ground_state": {"method": "r²SCAN", "program": "dft", "energy_above_hull_meV_per_atom": 7}, "notes_on_the_results": {"notes": ["By their coarse meshes of k-points, the list's energies can be several meV off.", "The polarisation is averaged over about 0.1 eV, and is negative since it favours the minority spin.", "This is the lowest state found from 15 collinear starts. The list's distances and energies, per Fe, are from rougher runs with fewer k-points, on the structure relaxed from parallel spins. With the two compared states relaxed and with the full k-points, the best other state of short period (spins opposed in none of the pairs at 2.61 Å, half at 2.97 Å and all at 4.53 Å) lies 121 meV per Fe higher. An order that turns over less often, as with two layers up and two down, or unevenly, as with one spin in four, lies closer to parallel spins, at +75 meV per Fe in the rougher runs, but isn't counted as the best other state. The list leaves out further states, from +236 up."]}}